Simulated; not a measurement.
{"formula": "Cs7Np3O6Cl12", "space_group": "I-43d", "property": "relaxed structure and formation energy", "method": {"name": "r²SCAN+rVV10", "program": "dft", "known_error": "On compounds of Pa to Cm in our tests, with or without rVV10, it missed over 50 measured formation enthalpies by 0.07 to 0.08 eV per atom and 147 volumes by 2.2% on average."}, "notes": ["A learned potential took the relaxation's first steps, and DFT finished it. No distortion of lower symmetry was looked for, except any that an order of spins or orbitals brings, so the crystal may be unstable against one.", "The hull is built from a list of measured and predicted phases of these elements, in the same method. Most of those were relaxed by a learned potential and then loosely by DFT, which in a few left the potential's cell as it was.", "In our tests the cohesive energies of Th to Cm missed by up to 1 eV per atom.", "The states at the Fermi level are averaged over about 0.1 eV.", "A label such as Cs1 counts that element's sites, in the structure's order.", "The formation energy is relative to bcc Cs, α-Np, O₂ molecules and Cl₂ molecules.", "Our list of phases has no other structure of this formula, so none was compared.", "A partly filled 5f shell has several states in r²SCAN, and a calculation can end in one that is up to 0.1 eV per atom above the lowest, with another gap and another ranking of the magnetic orders.", "The moments on neptunium are the spins alone, without the orbital moment, which opposes the spin and is usually as large or larger. The real moments on neptunium, and their order, may be quite different, or they may vanish.", "Neptunium has no stable isotope, so this crystal is radioactive.", "r²SCAN+rVV10 can give a metal moments that are too large, or that the real one lacks, and can choose the wrong order."], "caution": "Some of these results are doubtful; see the notes after them.", "structure": {"cell": {"a": 14.884}, "sites": [["Cs", "12a", 0.375, 0, 0.25], ["Cs", "16c", 0.1001, 0.1001, 0.1001], ["Np", "12b", 0.875, 0, 0.25], ["O", "24d", 0.7556, 0, 0.25], ["Cl", "48e", 0.0602, 0.4202, 0.8709]], "relaxed_in": "r²SCAN+rVV10", "before_relaxation": {"source": "a calculated one from the Materials Project", "space_group": "I-43d", "cell": {"a": 15.377}, "sites": [["Cs", "12a", 0.375, 0, 0.25], ["Cs", "16c", 0.102, 0.102, 0.102], ["Np", "12b", 0.875, 0, 0.25], ["O", "24d", 0.7572, 0, 0.25], ["Cl", "48e", 0.0592, 0.4157, 0.8699]]}}, "values": {"formation_energy_eV_per_atom": -2.538, "energy_above_hull_meV_per_atom": 0, "cohesive_energy_eV_per_atom": 4.43, "band_gap_eV": 0.0, "states_at_fermi_level_per_eV_per_atom": 0.54, "unenhanced_sommerfeld_coefficient_mJ_per_K2_per_mol_of_atoms": 1.28, "density_g_per_cm3": 4.36, "volume_Å3_per_atom": 29.44, "magnetic_order": "ferromagnetic", "kind_of_order_is_decided_in_this_method": false, "net_moment_μB_per_formula_unit": 4.0, "dimensions_of_bonding": 3, "is_polar": false, "nearest_neighbours_Å": {"Np–O": 1.78, "Np–Cl": 2.69, "Cs–O": 3.11, "Cs–Cl": 3.48}, "neighbours": {"Cs1": "8 Cl (4 at 3.48 and 4 at 3.50 Å)", "Cs2": "3 O at 3.11 Å and 9 Cl (3 at 3.68, 3 at 3.70 and 3 at 4.17 Å) [distorted CsO₃Cl₉ cuboctahedron]", "Np": "2 O at 1.78 Å (180° apart) and 4 Cl at 2.69 Å [NpO₂Cl₄ octahedron, uneven bonds]", "O": "1 Np at 1.78 Å and 2 Cs at 3.11 Å", "Cl": "1 Np at 2.69 Å and 5 Cs (4 at 3.48 to 3.70 and 1 at 4.17 Å)"}, "lowest_mixture_of_other_formulas": [{"formula": "Cs2NpO2Cl4", "space_group": "C2/m", "share_of_atoms": 0.804, "formation_energy_eV_per_atom": -2.489, "structure_is_by_analogy": true}, {"formula": "CsCl", "space_group": "Pm-3m", "share_of_atoms": 0.143, "formation_energy_eV_per_atom": -2.341, "structure_is_from": "the Materials Project"}, {"formula": "NpO2", "space_group": "Fm-3m", "share_of_atoms": 0.054, "formation_energy_eV_per_atom": -3.705, "structure_is_from": "the Materials Project"}], "energy_above_that_mixture_meV_per_atom": -6}, "notes_on_the_results": {"notes": ["The relaxed crystal is itself among the listed phases, one from the Materials Project, and the Materials Project or the COD lists a sample in its space group.", "The magnetic order is undecided, since the lowest states are too close to rank with confidence.", "A distortion to a lower symmetry shifts atoms by up to 0.05 Å, which is averaged out in the structure that is given.", "Any gap is under 0.05 eV. Its Fermi level lies less than 0.1 eV above a gap of about 0.6 eV, with 2 electrons between them for every 56 atoms, and about 0.1 eV below a gap of about 0.3 eV, with 6 holes between them for every 56 atoms. r²SCAN puts the filled 5f levels of neptunium too high and the empty ones too low, which can close a gap, and then makes its magnetic order unreliable. Such salts are usually insulators, so the real crystal may well have a gap.", "A further run with spin–orbit coupling didn't finish."]}, "run_times": {"relaxation_and_ground_state": ["The learned potential PET-OMat, first guess at the structure, which DFT may not use (56 atoms): 9 s on 4 vCPUs (AMD EPYC).", "r²SCAN+rVV10 single point, 22 runs (56 atoms): from 45 s (3×3×3 k-mesh, light settings) to 30 min (3×3×3 k-mesh, spin-polarised, light settings) on 16 vCPUs, summing to 2.0 h.", "r²SCAN+rVV10 single point, 4 runs (56 atoms, spin-polarised): from 8.7 min (4×4×4 k-mesh) to 68 min (3×3×3 k-mesh, light settings) on 32 vCPUs, summing to 2.6 h.", "r²SCAN+rVV10 relaxation, 8 runs (56 atoms, spin-polarised): from 9.9 min to 89 min (both of those: 3×3×3 k-mesh, 6 steps) on 16 vCPUs (AMD EPYC), summing to 5.2 h.", "r²SCAN+rVV10 single point, with its SCF unconverged (56 atoms, 4×4×4 k-mesh, spin-polarised): 36 min on 16 vCPUs (AMD EPYC).", "r²SCAN+rVV10 relaxation, with its SCF unconverged (56 atoms, 3×3×3 k-mesh, spin-polarised): 23 min on 16 vCPUs (AMD EPYC).", "r²SCAN+rVV10 relaxation, with its SCF unconverged (56 atoms, 3×3×3 k-mesh, spin-polarised, 6 steps): 2.4 h on 32 vCPUs (AMD EPYC).", "r²SCAN+rVV10 single point with band energies, 2 runs (56 atoms, 4×4×4 k-mesh, spin-polarised): 33 min (bands at 46 k-points) and 56 min (bands at 3 k-points) on 32 vCPUs (Intel Xeon).", "r²SCAN+rVV10 single point with density of states (56 atoms, 16 k-points, 128-point k-mesh for the density of states, spin-polarised): 34 min on 16 vCPUs (AMD EPYC).", "r²SCAN+rVV10+SOC single point with density of states, with its SCF unconverged, 2 runs (56 atoms, 16 k-points, 128-point k-mesh for the density of states): 1.8 to 4.4 h each on 32 vCPUs.", "r²SCAN+rVV10+SOC single point with density of states, out of memory (56 atoms, 16 k-points, 128-point k-mesh for the density of states): 2 s on 32 vCPUs (AMD EPYC).", "Together these used 546 vCPU-hours."]}}